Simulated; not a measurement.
{"material": "Pnma SrHfO₃(001) on Fm-3m Ni(110)", "what": "A dielectric film's permittivity, and the inverse capacitance of its ideal interface, calculated in r²SCAN+rVV10", "check_against_measurements": "The interface capacitance from this method failed its check against measurements, so it is only an ideal, abrupt interface's and shouldn't be taken for a real device's. On six measured capacitors it did worse than guessing, being about 60 m²/F too low for two of amorphous Al₂O₃, for which sapphire stood in, and from 7 too low to 9 too high for the others. The permittivities were far better than guessing, but also missed the bars that were set beforehand: the static one through a few crystals with soft modes, and the electronic one narrowly.", "cell": {"method": "Both lattices are from r²SCAN+rVV10 in VASP, and the electrode is strained to fit the film. This is the pair's smallest fit, whose faces needn't be those that would grow. The learned potential PET-MAD, with D3's dispersion, relaxed 30 placings and chose the endings and how the two lie. The potential has no spin, so it held the electrode rigid, with stand-ins for any Fe or Co. r²SCAN+rVV10 in our DFT code then relaxed the stack to 0.01 eV/Å, within any symmetry that it nearly had, and with the electrode's last 3 Å held where that potential left it. In DFT the electrode started as a ferromagnet. It wasn't searched for unstable modes, and nothing tests whether the two would react.", "film": {"bulk_lattice_lengths_A": [5.779, 8.146, 5.761], "atoms": 90, "thickness_between_outer_atoms_A": 24.8, "plane_at_the_interface_before_relaxing": "2 O"}, "electrode": {"bulk_lattice_lengths_A": [3.469, 3.469, 3.469], "atoms": 48, "thickness_between_outer_atoms_A": 9.1, "plane_at_the_interface_before_relaxing": "6 Ni", "strain_in_the_plane": "−3.8% and −4.1%"}, "shortest_distance_across": "1.91 Å, from the electrode's Ni to the film's O"}, "definitions": "The permittivity is along the film's normal. For a film of thickness t, 1/C per area is t/(ε ε₀) plus this one interface's inverse capacitance, and a capacitor's other interface adds its own. t counts from where the film would begin if all its atoms had the density of its middle, and each Å by which that plane is moved into the film adds 11.29/ε m²/F. A negative value only means that the film acts thinner than t. The added oxide thickness is the same quantity in Å of SiO₂. The electrode's imperfect screening is included. A small part of that, the Fermi level's rise within its bands, was worked out from its levels outside the program. Here t counts from 0.71 Å above the electrode's highest atom. Our DFT code's own output counts t from the input's dielectric_boundary, midway between the two sides, and lacks that small part, so it prints another value.", "with_relaxed_ions": {"method": "r²SCAN+rVV10, on 5×3 k-points with 0.15 eV of Gaussian smearing. A charged sheet over the film draws in 3×10¹² electrons per cm², and the values come from a straight line through the potential's change in the film. The ions relax in its field, at 0 K, with the film free along its normal and in shear but clamped in its plane. Constant forces cancel those that the first relaxation left.", "program": "Our DFT code (PAW, 500 eV)", "known_error": "The permittivity was a median of 4% from measurements at room temperature, on 39 crystals, but four of the five measured above 30 came out 18 to 110% too high. The inverse capacitance failed its check, and in trials on about 40 stacks a thicker film, a tighter relaxation or an electrode's finer k-mesh moved it by up to 0.8 m²/F, but for one that then fell into another structure.", "warnings": ["Some of these results are doubtful; see the notes after them."], "moment_of_the_cell_bohr_magnetons": 35.1, "errors_from_the_lines_bend_and_any_leak_alone": {"permittivity": 0.6, "inverse_capacitance_m2_per_F": 0.1}, "static_permittivity": 26.3, "inverse_interface_capacitance_m2_per_F": -0.8, "added_oxide_thickness_A": -0.3, "notes_on_the_results": {"warnings": ["The gate stack's results may be inaccurate because the permittivity varies by 2.2% near the middle of the film. Use a thicker film of one material."]}}, "with_frozen_ions": {"method": "r²SCAN+rVV10, on 5×3 k-points with 0.15 eV of Gaussian smearing. A charged sheet over the film draws in 3×10¹² electrons per cm², and the values come from a straight line through the potential's change in the film. The ions are frozen.", "program": "Our DFT code (PAW, 500 eV)", "known_error": "The permittivity was 5% too high on average, against 36 measured crystals. This inverse capacitance wasn't compared with measurements. A k-mesh twice as fine moved it by up to 0.3 m²/F on ten electrodes. VASP repeated it within 0.5 on five of the six stacks that had a value in both codes.", "moment_of_the_cell_bohr_magnetons": 35.1, "errors_from_the_lines_bend_and_any_leak_alone": {"permittivity": 0.0004, "inverse_capacitance_m2_per_F": 0.003}, "electronic_permittivity": 4.13, "inverse_interface_capacitance_m2_per_F": -1.3, "added_oxide_thickness_A": -0.4}, "bulk_crystal": {"method": "The dielectric response of the film's bulk crystal in r²SCAN+rVV10, along the film's normal, at 0 K and in a fixed cell", "program": "our DFT code", "known_error": "Against measurements, the electronic value was 5% too high on average (41 crystals). The static one was a median of 5% off (43), but up to 60% too high where a mode is soft, and over three times too high in rutile.", "pressure_at_this_lattice_GPa": -0.3, "static_permittivity": 25.9, "electronic_permittivity": 4.13}, "structure": {"about": "As relaxed above. The first 90 atoms are the film's.", "cell_in_the_plane_A": [[5.779, 0.0], [0.0, 8.146]], "symbols": "O O O Sr Hf Hf Sr O O O O O O Sr Hf Hf Sr O O O O O O Sr Hf Hf Sr O O O O O O Sr Hf Hf Sr O O O O O O Sr Hf Hf Sr O O O O O O Sr Hf Hf Sr O O O O O O Sr Hf Hf Sr O O O O O O Sr Hf Hf Sr O O O O O O Sr Hf Hf Sr O O O Ni Ni Ni Ni Ni Ni Ni Ni Ni Ni Ni Ni Ni Ni Ni Ni Ni Ni Ni Ni Ni Ni Ni Ni Ni Ni Ni Ni Ni Ni Ni Ni Ni Ni Ni Ni Ni Ni Ni Ni Ni Ni Ni Ni Ni Ni Ni Ni", "positions_A": "2.02 4.14 41.14; 2.02 0.16 41.14; 5.70 6.23 40.59; 3.17 2.15 40.28; 0.36 8.22 40.16; 0.36 4.24 40.16; 3.15 6.23 40.46; 5.75 2.15 40.16; 4.24 4.36 39.04; 4.24 8.09 39.04; 1.25 4.43 38.44; 1.25 8.02 38.44; 2.86 2.15 37.75; 5.73 6.23 37.32; 3.06 0.13 37.37; 3.06 4.18 37.37; 0.28 2.15 37.33; 3.12 6.23 37.01; 4.66 3.89 36.12; 4.66 0.41 36.12; 1.80 3.92 35.69; 1.80 0.39 35.69; 0.20 6.23 34.86; 3.18 2.15 34.51; 0.15 0.12 34.47; 0.15 4.19 34.47; 2.88 6.23 34.46; 5.83 2.15 34.08; 4.27 4.48 33.23; 4.27 7.97 33.23; 1.38 4.49 32.83; 1.38 7.96 32.83; 2.93 2.15 32.00; 5.76 6.23 31.63; 3.03 0.12 31.60; 3.03 4.19 31.60; 0.29 2.15 31.56; 3.12 6.23 31.20; 4.66 3.89 30.35; 4.67 0.42 30.35; 1.78 3.89 29.97; 1.78 0.42 29.97; 0.22 6.23 29.12; 3.18 2.15 28.75; 0.14 0.12 28.72; 0.14 4.19 28.72; 2.87 6.23 28.69; 5.83 2.15 28.32; 4.28 4.49 27.48; 4.28 7.97 27.48; 1.39 4.49 27.09; 1.39 7.96 27.09; 2.92 2.15 26.25; 5.76 6.23 25.88; 3.03 0.12 25.84; 3.03 4.19 25.84; 0.30 2.15 25.82; 3.13 6.23 25.44; 4.67 3.87 24.61; 4.67 0.43 24.61; 1.77 3.91 24.21; 1.77 0.39 24.21; 0.16 6.23 23.36; 3.16 2.15 22.98; 0.13 0.12 22.97; 0.13 4.19 22.97; 2.88 6.23 22.93; 5.89 2.15 22.56; 4.22 4.37 21.76; 4.22 8.08 21.77; 1.38 4.52 21.34; 1.38 7.93 21.34; 2.86 2.15 20.31; 5.84 6.23 19.99; 3.01 8.24 20.10; 3.01 4.21 20.10; 0.24 2.15 20.05; 3.23 6.23 19.80; 4.70 3.95 18.88; 4.71 0.35 18.89; 1.68 4.16 18.47; 1.68 0.16 18.48; 0.17 6.23 17.25; 2.95 2.13 17.41; 5.79 8.29 17.13; 5.78 4.17 17.14; 2.87 6.20 17.31; 0.35 2.16 17.03; 3.89 4.18 16.37; 3.89 8.28 16.37; 0.63 0.30 6.00; 0.63 6.41 7.28; 0.63 0.30 8.56; 4.49 0.97 9.83; 0.64 0.29 11.12; 4.49 0.97 12.36; 0.65 0.25 13.71; 4.47 0.95 14.75; 0.63 4.37 6.00; 0.63 2.33 7.28; 0.63 4.37 8.56; 4.49 5.05 9.83; 0.64 4.36 11.12; 4.49 5.05 12.37; 0.65 4.33 13.72; 4.48 5.02 14.76; 2.56 1.66 6.00; 2.56 7.77 7.28; 2.56 1.66 8.56; 0.63 2.33 9.84; 2.55 1.67 11.11; 0.63 2.32 12.42; 2.54 1.71 13.64; 0.66 2.27 15.02; 2.56 5.73 6.00; 2.56 3.69 7.28; 2.56 5.73 8.56; 0.64 6.40 9.85; 2.55 5.74 11.11; 0.63 6.39 12.42; 2.53 5.80 13.68; 0.64 6.35 15.06; 4.49 3.01 6.00; 4.49 0.98 7.28; 4.49 3.01 8.56; 2.55 3.70 9.84; 4.49 3.01 11.09; 2.55 3.72 12.39; 4.50 2.99 13.60; 2.56 3.77 14.93; 4.49 7.09 6.00; 4.49 5.05 7.28; 4.49 7.09 8.56; 2.56 7.77 9.84; 4.49 7.08 11.09; 2.56 7.78 12.39; 4.49 7.06 13.62; 2.53 7.87 14.94"}, "run_times": ["structure search with the learned potential PET-MAD and D3 (138 atoms): 273 s on 16 vCPUs (Intel Xeon).", "r²SCAN+rVV10 relaxation of the stack in our DFT code (138 atoms): 2,400 s on 32 vCPUs (AMD EPYC).", "r²SCAN+rVV10 gating of the stack with frozen ions in our DFT code (138 atoms): 2,299 s on 60 vCPUs (AMD EPYC).", "r²SCAN+rVV10 gating of the stack with relaxed ions in our DFT code (138 atoms): 9,031 s on 60 vCPUs (Intel Xeon).", "r²SCAN+rVV10 dielectric response of the bulk crystal in our DFT code (20 atoms): 150 s on 16 vCPUs (AMD EPYC)."]}